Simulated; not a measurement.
{"formula": "Y2Ir3Si4", "space_group": "Cmce", "property": "electric field gradients and quadrupole couplings", "method": {"name": "r²SCAN", "program": "dft", "known_error": "These runs use's own PAW data, which differ from the ground state's."}, "notes": ["The gradients are for atoms at rest. Vzz is the tensor's principal value of largest size. A coupling is the size of eQVzz/h, for the isotope's tabulated quadrupole moment Q (Stone, IAEA, INDC(NDS)-0833, 2021). A site's number counts its element's sites in the structure's order.", "Spin–orbit coupling is left out, which can move the gradients at and beside Ir. In our tests it moved some heavy elements' by next to nothing, and Bi's in Bi₂Se₃ by over half."], "caution": "Some of these results are doubtful; see the notes after them.", "structure": {"cell": {"a": 5.58, "b": 14.658, "c": 7.152}, "sites": [["Y", "8f", 0, 0.1065, 0.405], ["Ir", "4a", 0, 0, 0], ["Ir", "8e", 0.25, 0.2714, 0.25], ["Si", "8e", 0.25, 0.4368, 0.25], ["Si", "8f", 0, 0.1813, 0.0243]], "relaxed_in": "r²SCAN", "starting_structure": "a calculated one from the Alexandria database"}, "values": {"sites": {"Y": {"Vzz_1e21_V_per_m2": -4.77, "asymmetry": 0.69}, "Ir1": {"Vzz_1e21_V_per_m2": 13.5, "asymmetry": 0.67, "Vzz_axis": "at 88° to its shortest bond (to Si)", "isotope": "191Ir", "quadrupole_coupling_size_MHz": 267, "highest_NQR_line_MHz": 143}, "Ir2": {"Vzz_1e21_V_per_m2": 23.8, "asymmetry": 0.3, "Vzz_axis": "along c", "isotope": "191Ir", "quadrupole_coupling_size_MHz": 470, "highest_NQR_line_MHz": 239}, "Si1": {"Vzz_1e21_V_per_m2": 4.42, "asymmetry": 0.18}, "Si2": {"Vzz_1e21_V_per_m2": -1.79, "asymmetry": 0.96}}}, "ground_state": {"method": "r²SCAN", "program": "dft", "energy_above_hull_meV_per_atom": 115, "magnetic_order": "none"}, "notes_on_the_results": {"notes": ["By Löwdin's projections in the DFT code, Ir1's d orbitals hold 8.07 electrons, and dxy + dx²−y² − (dxz + dyz)/2 − dz² is −0.03, with z along the axis of Vzz; Ir2's d orbitals hold 8.07 electrons, and dxy + dx²−y² − (dxz + dyz)/2 − dz² is −0.06, with z along the axis of Vzz. These counts move charge from anions to cations, so they compare only between sites with like neighbours, and to about 0.03 electron. A positive imbalance makes Vzz more positive, but uneven p orbitals, which aren't counted, often outweigh it.", "The gradient at Ir1 and Ir2 is less sure than the known error says.", "At Y, Si1 and Si2, a coarser mesh of k-points may change the gradient by up to a quarter, or by 0.04 × 10²¹ V/m² where it is small.", "Where the asymmetry is near 1, Vzz's sign and axis say little."]}, "run_times": {"this_property": ["r²SCAN single point with electric field gradients (18 atoms, 756 k-points): 3.8 min on 4 vCPUs (Intel Xeon).", "r²SCAN single point with electric field gradients on a coarser k-mesh as a check (18 atoms, 320 k-points): 33 s on 4 vCPUs (Intel Xeon).", "r²SCAN single point (18 atoms, 320 k-points): 21 s on 16 vCPUs (Intel Xeon).", "Together these used 23 vCPU-minutes."]}}